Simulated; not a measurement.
{"formula": "ZrFe2P2", "space_group": "P-3m1", "property": "altermagnetism and spin splitting", "method": {"name": "r²SCAN", "program": "dft", "known_error": "Its classing of a given order agreed with a second analysis for all 137 antiferromagnets in our tests, so it is as sure as the calculated order and structure."}, "notes": ["The remaining notes are on the crystal's structure and ground state.", "r²SCAN puts the magnetic metals Cr, Fe and Co too low in energy beside many of their compounds, so one that has been made can seem unstable, most of all where that element is among its competing phases.", "r²SCAN can give a metal moments that are too large, or that the real one lacks, and can choose the wrong order."], "caution": "The crystal's structure or ground state is in some doubt; see the notes after the results.", "values": {"is_altermagnet": false, "largest_spin_moment_within_a_sphere_μB": 2.01}, "structure": {"cell": {"a": 3.761, "c": 6.033}, "sites": [["Zr", "1a", 0, 0, 0], ["Fe", "2d", "1/3", "2/3", 0.3551], ["P", "2d", "1/3", "2/3", 0.7324]], "relaxed_in": "r²SCAN", "starting_structure": "a guess, made by putting other elements into a known structure and scaling its cell"}, "ground_state": {"method": "r²SCAN", "program": "dft", "energy_above_hull_meV_per_atom": 55, "magnetic_order": "antiferromagnetic"}, "notes_on_the_results": {"notes": ["In the calculated order, spins are opposed in 2/3 of the Fe–Fe pairs at 2.79 Å and in 2/3 at 3.76 Å. The real crystal's pattern can be another.", "It isn't an altermagnet, since a translation takes one spin's atoms to the other's, which makes the two spins' bands the same at every k-point. None of the orders that were searched is one.", "The remaining notes are on the crystal's structure and ground state.", "Another structure of this formula, one from OQMD in space group I4/mmm, lies 9 meV per atom below the crystal.", "In its magnetic order, a distortion strains the crystal by up to 0.4%, which is averaged out in the structure that is given."]}}